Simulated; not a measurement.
{"formula": "SrCa2Mg2Ga2", "space_group": "R-3m", "property": "optical response and colour of a metal", "method": {"name": "r²SCAN", "program": "dft", "known_error": "In our tests on 21 metals, its reflectance near 633 nm missed the measured one by 4 percentage points in the median, but by 19 to 28 in copper, TiN and AuAl₂, and in an earlier test by 38 in VN."}, "notes": ["The spectrum is that of independent particles, without local fields or spin–orbit coupling. The free electrons' damping isn't calculated, but taken as 0.1 eV. The transitions between bands are smeared by 0.1 eV, and their lifetimes, which would smooth peaks and dips, are left out.", "A reflectance is a flat surface's at normal incidence, and the colour is that of its mirror reflection in daylight. They and ε are means over polarisations. The film is free-standing and has that mean ε, and the sunlight is AM1.5G. The sphere is far smaller than the wavelength, and a value for a range is a mean over photon energy. The dip is the lowest clear local minimum from 390 to 750 nm, and its place is only rough.", "The lowest plasmon is taken as the first energy at which ε₁ rises through zero with an ε₂ under 2, or under 5 if that zero is sharp. The strongest peak of energy loss can lie far higher. Over 8 eV ε₁ often grazes zero, so the plasmon can be many eV wide, and another zero could have counted. Its energy hasn't been tested against measurement."], "values": {"unscreened_plasma_energy_of_free_electrons_eV": 2.17, "least_unscreened_plasma_energy_over_polarisations_eV": 2.05, "polarisation_of_plasmon_and_onset": "none, as they are those of the mean ε", "lowest_plasmon_eV": 10.96, "interband_onset_eV": null, "reflectance_percent": {"450 nm": 53, "550 nm": 55, "633 nm": 57, "650 nm": 59}, "permittivity_at_633_nm": {"ε1": -3.8, "ε2": 19}, "dip_in_reflectance": {"wavelength_nm": 420, "reflectance_percent": 48}, "interband_ε2": {"0.5 eV": 23, "0.75 eV": 16, "1 eV": 19, "1.25 eV": 23, "1.5 eV": 25, "2 eV": 18, "3 eV": 10, "5 eV": 3.2}, "plasmonic_quality_−ε1/ε2_at_633_nm": 0.19, "colour_CIELAB": {"L*": 79, "a*": -1, "b*": 2, "C*": 2}, "sunlight_absorbed_by_an_opaque_piece_percent": 46, "daylight_through_a_10_nm_film_percent": 25, "width_of_hyperbolic_range_eV": 0.0, "absorption_of_a_small_sphere_in_water_um2_per_um3": {"400 to 700 nm": 20, "700 to 1350 nm": 3.8}, "mean_interband_ε2_from_800_to_2500_nm": 21}, "structure": {"cell": {"a": 4.875, "c": 28.958}, "sites": [["Sr", "3a", 0, 0, 0], ["Ca", "6c", 0, 0, 0.1308], ["Mg", "6c", 0, 0, 0.4095], ["Ga", "6c", 0, 0, 0.25]], "relaxed_in": "r²SCAN", "starting_structure": "a calculated one from the Alexandria database"}, "ground_state": {"method": "r²SCAN", "program": "dft", "energy_above_hull_meV_per_atom": 46, "magnetic_order": "none"}, "notes_on_the_results": {"notes": ["The free electrons' plasma energy is 2.17 eV (2.2 across c and 2.0 along c). The mean ε₁ first rises through zero at 0.36 eV, but with an ε₂ of 29 that is too damped to count as a plasmon. The lowest zero that is sharp, or has little loss, is the plasmon at 10.96 eV.", "Up to 8 eV, the mean ε₂ of the transitions between bands has local peaks of 23 at 0.5 eV and 33 at 1.7 eV. It is already over 1 at 0.3 eV, the lowest energy that is looked at, so no onset is given. A clear window, in which it stays under 1 just above the plasmon, is looked for only where the plasmon lies under 5 eV.", "At 633 nm, depending on the polarisation, it reflects 58% across c and 55% along c, a contrast of 4 points by the unrounded values.", "The absorption of a small sphere of it in water has no strong, clear peak between 0.5 and 5 eV, but rises to 166 μm² per μm³ by 5 eV. The sphere's plasmon needs ε₁ near −3.5 and a small ε₂.", "From 2.83 eV to 3.02 eV, ε₁ is negative for one polarisation and positive for another. But to count as hyperbolic it has to be larger in size than ε₂ in both, and no such range is 0.05 eV wide. Within that stretch it comes nearest at 2.92 eV, where ε is −4.3 + 9.0i across c and 2.1 + 9.8i along c."]}, "run_times": {"this_property": ["r²SCAN single point with independent-particle optics (7 atoms, 392 k-points, 109 bands, k·p interpolation between the k-points): 45 s on 4 vCPUs (AMD EPYC)."]}}